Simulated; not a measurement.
{"material": "amorphous Al₀.₈Er₀.₂O₁.₀₉N₀.₂₇ on Si₃Ge", "family": "amorphous insulators on silicon, germanium and other cubic channels", "design": {"channel": "Si3Ge", "host": "Al", "guest": "Er", "share": 0.2, "nitrogen": 0.2}, "what": "one cell of amorphous Al₀.₈Er₀.₂O₁.₀₉N₀.₂₇", "formula": "Al40Er10N14O54", "method": "Quenched from the melt with the learned potential PET-MAD, which also gave the vibrations, and relaxed with its cell in r²SCAN (our DFT code). The gap with vibrations is from one snapshot, so its difference from the gap at rest is noisy. A gap is at Γ. It passes over one filled level for every 20 anions, and up to as many empty ones that are spread over fewer than ten atoms. Our DFT code is version 0.2.0, and VASP is version 6.6.1, in our patched build r10. PET-MAD gives forces in two ways, as the gradient of its energy and by a quicker direct prediction, which needn't agree with it. This cell was quenched with the gradient, and the glasses in the method's own check against measurements with the direct forces. The optical permittivity is from r²SCAN in VASP.", "check_against_measurements": {"summary": "This method failed its check, against internal photoemission from one group on 12 channels and photoemission from seven groups on silicon. Between channels, a change in the insulator's conduction edge over the channel's valence edge was 0.68 eV off (root mean square), where 0.5 was allowed and predicting no change gives 0.70. A change of insulator was 0.69 eV off for electrons, against 0.64, and 0.87 for holes, against 0.92. Without silica, both were about twice as far off as predicting no change. Against internal photoemission, the conduction edges of insulators other than silica lay 0.5 eV too low on silicon, on average, and 0.5 eV too high on germanium. Barriers for holes were 0.7 eV too high on average, and Al₂O₃'s and HfO₂'s on silicon 0.9 to 2.3 eV too high. Nine of the alloy channels weren't compared, SiGe among them. The channel's gap, which the barrier for electrons subtracts, is unchecked, as are the density, the permittivity and the bonds.", "properties": {}}, "known_limit": "Where our DFT code holds a lanthanide's 4f shell in the core, it uses pslibrary's PAW files with an added f projector. That projector was set by agreement with VASP, so a repeat in VASP isn't wholly independent.", "caveats": ["The learned potential treated Er as Y. DFT has Er with its 4f shell in the core, so the edges leave out any 4f levels.", "By our own rule, a cell is partly crystallised if its cations' strongest Bragg peak is over half a perfect crystal's. Glassy ones have 0.15 to 0.4 of it, and some lie between.", "The hybrid's gaps of these glasses can miss those of real films by about 2 eV either way. Silica's is 9.9 eV against a measured 8.9 (Afanas'ev and Stesmans, 2000)."], "quench_ps": 13.8, "partly_crystallised": false, "density_g_cm3": 4.571, "optical_permittivity_zz": 3.316, "gap_ev": {"r2scan": 3.774, "hse06": 4.633, "dielectric_dependent_pbe0": 5.816, "dielectric_dependent_pbe0_with_vibrations": 5.511}, "cations": {"Al": {"anions_around": 4.3, "median_bond_angstrom": 1.824}, "Er": {"anions_around": 6.7, "median_bond_angstrom": 2.328}}, "largest_force_left_ev_angstrom": 0.027, "structure_from_learned_potential": {"lattice_angstrom": [[11.207, 0.0, 0.0], [0.0, 11.207, 0.0], [0.0, 0.0, 11.207]], "sites_fractional": [["O", 0.1574, 0.3409, 0.9311], ["Al", 0.9324, 0.5071, 0.7964], ["O", 0.905, 0.6483, 0.3331], ["O", 0.9213, 0.9154, 0.7828], ["O", 0.4292, 0.7121, 0.7638], ["N", 0.1056, 0.3271, 0.2338], ["Al", 0.7618, 0.3013, 0.168], ["Al", 0.84, 0.1258, 0.961], ["Er", 0.1068, 0.2098, 0.0664], ["O", 0.4172, 0.6533, 0.497], ["O", 0.7518, 0.7483, 0.9232], ["Al", 0.7828, 0.8921, 0.8564], ["Al", 0.0575, 0.8679, 0.1401], ["O", 0.8596, 0.4154, 0.2252], ["Al", 0.9773, 0.3665, 0.3201], ["Al", 0.2042, 0.6513, 0.0571], ["Al", 0.3244, 0.0692, 0.785], ["Al", 0.5641, 0.7952, 0.2771], ["Al", 0.9231, 0.9648, 0.6284], ["O", 0.2585, 0.474, 0.3603], ["O", 0.3653, 0.4175, 0.8358], ["O", 0.8992, 0.8363, 0.1494], ["Al", 0.4479, 0.2718, 0.8221], ["O", 0.5005, 0.1103, 0.8076], ["Al", 0.6834, 0.7948, 0.538], ["O", 0.7187, 0.0801, 0.4766], ["Er", 0.3385, 0.8146, 0.9134], ["Al", 0.0503, 0.69, 0.3024], ["Al", 0.3807, 0.1239, 0.0445], ["O", 0.3178, 0.2194, 0.744], ["N", 0.7683, 0.4947, 0.8307], ["O", 0.5215, 0.0686, 0.1118], ["Er", 0.6583, 0.1487, 0.674], ["O", 0.4874, 0.6504, 0.2641], ["Al", 0.8659, 0.0094, 0.1679], ["Al", 0.1057, 0.6603, 0.8203], ["O", 0.6306, 0.8198, 0.136], ["O", 0.0537, 0.8919, 0.5485], ["N", 0.5326, 0.552, 0.9665], ["Er", 0.6743, 0.4779, 0.6379], ["Al", 0.9363, 0.2129, 0.7664], ["Al", 0.1581, 0.511, 0.4756], ["N", 0.9765, 0.3643, 0.7129], ["O", 0.4613, 0.1548, 0.3425], ["O", 0.254, 0.4907, 0.5977], ["N", 0.8257, 0.874, 0.5391], ["N", 0.2474, 0.6101, 0.8927], ["O", 0.2789, 0.1692, 0.1545], ["O", 0.4469, 0.2652, 0.9865], ["Al", 0.4331, 0.5635, 0.8202], ["Er", 0.258, 0.227, 0.336], ["O", 0.4429, 0.882, 0.3267], ["O", 0.2992, 0.8377, 0.5405], ["O", 0.7167, 0.0139, 0.2466], ["O", 0.1153, 0.6045, 0.1883], ["O", 0.0105, 0.6163, 0.6937], ["N", 0.9651, 0.1274, 0.6256], ["Er", 0.1898, 0.3601, 0.7307], ["Al", 0.7662, 0.2182, 0.4222], ["Al", 0.7804, 0.954, 0.3961], ["Er", 0.0879, 0.9648, 0.8938], ["O", 0.6799, 0.8179, 0.3779], ["Al", 0.4233, 0.7635, 0.6158], ["N", 0.7867, 0.2054, 0.8314], ["O", 0.9273, 0.9959, 0.3292], ["Al", 0.9897, 0.3072, 0.5552], ["O", 0.0067, 0.5809, 0.9134], ["O", 0.0153, 0.4449, 0.4595], ["O", 0.6834, 0.3426, 0.0324], ["O", 0.1483, 0.2712, 0.551], ["O", 0.6886, 0.5359, 0.3573], ["O", 0.681, 0.9546, 0.7536], ["O", 0.4934, 0.5141, 0.6733], ["Er", 0.4156, 0.003, 0.4802], ["O", 0.8568, 0.1818, 0.1127], ["Al", 0.7994, 0.5619, 0.2544], ["Al", 0.7006, 0.5938, 0.948], ["Al", 0.5448, 0.5065, 0.3216], ["Al", 0.1269, 0.1158, 0.5732], ["N", 0.6681, 0.254, 0.2945], ["O", 0.995, 0.1418, 0.9008], ["Al", 0.1855, 0.8797, 0.6376], ["Al", 0.5894, 0.1165, 0.2491], ["O", 0.3444, 0.7268, 0.0974], ["Al", 0.612, 0.9529, 0.0495], ["O", 0.1216, 0.6591, 0.4422], ["Al", 0.7165, 0.3435, 0.8725], ["O", 0.4942, 0.1677, 0.5622], ["N", 0.1222, 0.8352, 0.2838], ["O", 0.7356, 0.6534, 0.5865], ["Al", 0.2617, 0.4532, 0.9533], ["Al", 0.5297, 0.3915, 0.0409], ["O", 0.5439, 0.8552, 0.5768], ["Al", 0.775, 0.7722, 0.0822], ["O", 0.1598, 0.8071, 0.7743], ["N", 0.2987, 0.4967, 0.1006], ["Er", 0.9259, 0.6951, 0.5369], ["O", 0.5207, 0.8937, 0.9362], ["O", 0.1857, 0.0299, 0.6973], ["Er", 0.308, 0.7416, 0.3482], ["O", 0.9145, 0.2584, 0.4175], ["Al", 0.4018, 0.5074, 0.547], ["O", 0.7608, 0.6144, 0.1069], ["O", 0.3888, 0.9318, 0.73], ["O", 0.1291, 0.799, 0.0171], ["Al", 0.5448, 0.2624, 0.4432], ["N", 0.196, 0.0614, 0.4335], ["Al", 0.0769, 0.9546, 0.3869], ["Al", 0.4376, 0.5911, 0.1129], ["O", 0.689, 0.3041, 0.5344], ["O", 0.0259, 0.0156, 0.0954], ["O", 0.4831, 0.4137, 0.4422], ["Al", 0.1941, 0.4639, 0.216], ["O", 0.5901, 0.3261, 0.7772], ["N", 0.7714, 0.9811, 0.0004], ["N", 0.2803, 0.0348, 0.9404], ["O", 0.5132, 0.4449, 0.1838], ["Al", 0.5319, 0.9547, 0.7945]]}, "structure_after_r2scan": {"lattice_angstrom": [[11.15, -0.141, 0.054], [-0.141, 11.32, -0.105], [0.054, -0.105, 10.974]], "sites_fractional": [["O", 0.1553, 0.3355, 0.9319], ["Al", 0.9362, 0.504, 0.7954], ["O", 0.9012, 0.651, 0.3397], ["O", 0.928, 0.9138, 0.7839], ["O", 0.4279, 0.7096, 0.7647], ["N", 0.1127, 0.3313, 0.2392], ["Al", 0.7621, 0.3015, 0.1694], ["Al", 0.841, 0.126, 0.961], ["Er", 0.1049, 0.211, 0.0693], ["O", 0.4211, 0.659, 0.5009], ["O", 0.7533, 0.7479, 0.9203], ["Al", 0.7863, 0.8928, 0.8556], ["Al", 0.0572, 0.867, 0.1391], ["O", 0.8603, 0.4179, 0.2277], ["Al", 0.9789, 0.3694, 0.3213], ["Al", 0.2036, 0.6509, 0.0562], ["Al", 0.3299, 0.0629, 0.7821], ["Al", 0.5602, 0.797, 0.2762], ["Al", 0.9237, 0.968, 0.6301], ["O", 0.2611, 0.5121, 0.3648], ["O", 0.365, 0.4127, 0.8374], ["O", 0.8975, 0.836, 0.1493], ["Al", 0.4463, 0.2688, 0.8198], ["O", 0.4987, 0.0991, 0.7924], ["Al", 0.6833, 0.7933, 0.5437], ["O", 0.726, 0.0825, 0.4865], ["Er", 0.3387, 0.8159, 0.9121], ["Al", 0.0476, 0.6932, 0.3058], ["Al", 0.3793, 0.1195, 0.0445], ["O", 0.3162, 0.2129, 0.7431], ["N", 0.7703, 0.4927, 0.827], ["O", 0.5204, 0.0625, 0.1074], ["Er", 0.656, 0.1504, 0.6745], ["O", 0.487, 0.651, 0.2632], ["Al", 0.865, 0.006, 0.1675], ["Al", 0.1083, 0.6585, 0.8194], ["O", 0.6271, 0.821, 0.1322], ["O", 0.0537, 0.8943, 0.5477], ["N", 0.5332, 0.5501, 0.9648], ["Er", 0.6728, 0.4788, 0.6383], ["Al", 0.9419, 0.2133, 0.7684], ["Al", 0.1538, 0.526, 0.4857], ["N", 0.9861, 0.3626, 0.7154], ["O", 0.4544, 0.154, 0.3342], ["O", 0.2518, 0.4955, 0.6045], ["N", 0.8259, 0.874, 0.5406], ["N", 0.249, 0.6055, 0.889], ["O", 0.2738, 0.1678, 0.1532], ["O", 0.4479, 0.2594, 0.9857], ["Al", 0.4281, 0.5632, 0.8206], ["Er", 0.2597, 0.226, 0.3356], ["O", 0.4388, 0.8808, 0.3272], ["O", 0.297, 0.8375, 0.5317], ["O", 0.7158, 0.0141, 0.2521], ["O", 0.1127, 0.6057, 0.1909], ["O", 0.009, 0.6151, 0.6922], ["N", 0.9716, 0.1286, 0.6245], ["Er", 0.1957, 0.3551, 0.729], ["Al", 0.7657, 0.2186, 0.4251], ["Al", 0.7796, 0.9557, 0.4011], ["Er", 0.0918, 0.9641, 0.8953], ["O", 0.6713, 0.8202, 0.3834], ["Al", 0.4173, 0.7715, 0.6204], ["N", 0.7902, 0.2075, 0.8317], ["O", 0.9287, 0.9957, 0.3298], ["Al", 0.9958, 0.3041, 0.5548], ["O", 0.0105, 0.5773, 0.9163], ["O", 0.0191, 0.445, 0.4632], ["O", 0.6836, 0.3445, 0.0343], ["O", 0.1558, 0.2697, 0.5458], ["O", 0.6836, 0.5333, 0.3602], ["O", 0.6934, 0.9662, 0.7549], ["O", 0.4932, 0.5112, 0.6732], ["Er", 0.4009, 0.0092, 0.4697], ["O", 0.8604, 0.1853, 0.115], ["Al", 0.7975, 0.5617, 0.2572], ["Al", 0.7006, 0.5929, 0.9447], ["Al", 0.5386, 0.5087, 0.3212], ["Al", 0.132, 0.116, 0.5743], ["N", 0.6656, 0.2506, 0.2968], ["O", 0.9976, 0.1377, 0.9012], ["Al", 0.1855, 0.8786, 0.6366], ["Al", 0.5884, 0.1121, 0.2468], ["O", 0.3466, 0.728, 0.0952], ["Al", 0.6094, 0.9492, 0.0396], ["O", 0.1135, 0.6693, 0.4517], ["Al", 0.7196, 0.3429, 0.8719], ["O", 0.494, 0.1654, 0.5546], ["N", 0.1238, 0.8351, 0.2835], ["O", 0.7342, 0.6542, 0.5909], ["Al", 0.2566, 0.4522, 0.9536], ["Al", 0.529, 0.3909, 0.0383], ["O", 0.5511, 0.8589, 0.6042], ["Al", 0.772, 0.7709, 0.0828], ["O", 0.1613, 0.8046, 0.7739], ["N", 0.2968, 0.5012, 0.1011], ["Er", 0.9234, 0.7025, 0.5427], ["O", 0.5247, 0.8891, 0.9195], ["O", 0.1867, 0.0275, 0.6965], ["Er", 0.3054, 0.735, 0.3501], ["O", 0.9152, 0.2593, 0.4163], ["Al", 0.3996, 0.513, 0.5463], ["O", 0.7583, 0.6154, 0.1086], ["O", 0.3793, 0.9206, 0.7249], ["O", 0.1305, 0.797, 0.0146], ["Al", 0.5434, 0.2651, 0.4386], ["N", 0.2007, 0.0614, 0.4298], ["Al", 0.0767, 0.9535, 0.3871], ["Al", 0.4374, 0.5934, 0.1094], ["O", 0.6872, 0.3076, 0.5358], ["O", 0.028, 0.0133, 0.0941], ["O", 0.4737, 0.4117, 0.4393], ["Al", 0.196, 0.4716, 0.2226], ["O", 0.5907, 0.3225, 0.7776], ["N", 0.7732, 0.9819, 0.0034], ["N", 0.2831, 0.0273, 0.9393], ["O", 0.5064, 0.4424, 0.1837], ["Al", 0.5373, 0.9396, 0.7676]]}, "run_times": ["r²SCAN and HSE06 on the channel's crystal in our DFT code (8 atoms): 120 s on 16 vCPUs (Intel Xeon).", "melt and quench of the insulator on the channel with PET-MAD, 10 runs (242 atoms): 845 to 1,918 s each on 16 vCPUs (AMD EPYC, Intel Xeon).", "r²SCAN relaxation of the stack in our DFT code, 10 runs (242 atoms): 141 to 527 s each on 16 vCPUs (AMD EPYC, Intel Xeon).", "melt, quench and vibrations of the glass with PET-MAD, on its energy's gradient, 6 runs (118 atoms): 3,254 to 4,582 s each on 4 vCPUs (AMD EPYC).", "r²SCAN relaxation of the glass in our DFT code, 6 runs (118 atoms): 113 to 435 s each on 16 vCPUs (AMD EPYC, Intel Xeon).", "levels of the glass in our DFT code, once with HSE06 and twice with dielectric-dependent PBE0, 6 runs (118 atoms): 158 to 586 s each on 16 vCPUs (AMD EPYC, Intel Xeon)."]}